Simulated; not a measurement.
{"fragment": "N2H4", "formula": "H4N2", "covered_by": "O*, 6 in the cell, or 5.9 a nm²", "face": "Ru(0001)", "about": "Part of a network of reactions for the thermal atomic layer deposition of Ru on itself. The slab was cut from the crystal at rev-vdW-DF2's lattice (a = 2.711, c = 4.276 Å), and is 6.4 Å thick, with its lowest 50% of atoms held. In rev-vdW-DF2's tests of this slab with Cl, CO and an adatom, a finer k-mesh than the energies' moved an energy of adsorption by up to 0.01 eV (0.5%), a wider cell (where the site was the same) by 0.01 eV (0.6%), and more held layers by 0.07 eV (3.3%), where the percentages are of those energies' mean size.", "method": "Plane-wave PAW DFT in our DFT code. rev-vdW-DF2 made the structures and vibrations, from starts that learned potentials proposed, and r²SCAN+rVV10, optB88-vdW and RPBE are single points on those structures. optB88-vdW is close kin to rev-vdW-DF2, so their agreement shows little. RPBE has no dispersion, so it binds large fragments too weakly, to the slab and to each other. A star marks what is adsorbed. Energies are electronic, with no zero-point energy unless they say so. PET-MAD ran with D3 dispersion. The slab is Ru64, with its lowest 32 atoms held, in a cell of 1.02 nm² by 22.5 Å, with a dipole correction. Its k-mesh is 2×2 shifted for structures and 3×3 shifted for energies, which are extrapolated from a Gaussian smearing of 0.2 eV. Each energy had a search for lower electronic states. rev-vdW-DF2's also tested for a magnet, and the other methods have spin only where it found one. In a bond or a structure the slab's atoms are marked (s) and the layer's (l), and z is from the slab's highest atom under the layer alone. Atoms count as bonded within 1.22 times the sum of their covalent radii plus 0.1 Å, and hollows of different stacking aren't told apart. Wavenumbers are with the slab held still, so by the reduced mass the stretch of a bond to one of its atoms is too low, by up to about half where that atom is much the lighter. The layer is held still too, so the stretch of a heavy atom's bond to one of its light atoms can be several times too low. The layer's copies are spectators, and whatever the equation names is added to them. Every structure has that same count, which stay whole on the slab but are arranged anew, and its energy is taken against the layer alone, as its own search arranged it, which needn't be the lowest way. What is added can squeeze the spectators into the rest of a small cell, which can cost more than on a wide face at this coverage. Only a metal atom that is added, bare or in a complex, may bond to spectators, and not if one of its ligands is their like. Any other bond to one counts as another species, and so as another step. Whether such a layer would form, or last at a process's temperature, isn't tested here.", "the_layer_alone_in_rev-vdW-DF2": {"copies_by_their_bonds": {"O to 3 Ru": 6}}, "known_errors": ["Against 9 binding energies of H, O and small molecules on Ru, Rh and Ir, derived from measurements, the mean absolute error was 0.33 eV (29% of the mean size) in rev-vdW-DF2, 0.49 (43%) in r²SCAN+rVV10, 0.33 (29%) in optB88-vdW and 0.29 (25%) in RPBE. In rev-vdW-DF2, all of them were too strong. RPBE's error is mostly that of NH₃ and two alkanes, which it binds too weakly or not at all. In rev-vdW-DF2, 7 differences between them of over 0.2 eV (0.61 on average) were 25% off, and 100% had the right sign. So rev-vdW-DF2 missed our pass mark (0.2 eV and 25%, with differences under 50% off and 85% right in sign). Trends between faces are barely tested. No measured case had a halogen, a precursor or a large ligand, or was on Mo or a compound.", "That check is of clean faces. Among spectators only two values were checked, water's binding among O on Ru and CO's barrier to burning among O on Rh (with 0.44 of a layer, against the measured 0.5), and the mean absolute error was 0.18 eV (20% of the mean size) in rev-vdW-DF2, 0.33 (37%) in r²SCAN+rVV10, 0.18 (21%) in optB88-vdW and 0.27 (30%) in RPBE. These are too few for a pass.", "A lower arrangement may exist. A fragment that is no step's reactant has seldom had such a start.", "Of 161 random states and tops on covered faces, a search twice as long from another seed found one lower by over 0.1 eV for 29 (18%), by 1.12 eV at most, and only a higher one for 25. It found one for 1 of the 2 that had none.", "In 14 random cases with no spin in the narrower cells, VASP's r²SCAN+rVV10 gave the saddles' heights over their two ends within 0.008 eV of this program's on average (1.0% of their mean size), and 0.04 eV at worst."], "search": "The learned potential PET-MAD relaxed 72 starts, and then 32 changes to the lowest. Another learned potential relaxed the lowest again. DFT relaxed 6 of the proposed structures. The given state is from one that was taken from the path of a step.", "reaction": "N2H4(g) → N2H4*", "its_energy_eV": {"covered": {"rev-vdW-DF2": -1.86, "r²SCAN+rVV10": -1.99, "optB88-vdW": -1.82, "RPBE": -0.88, "range": "1.11 eV, 68% of their mean size (0.17 eV without RPBE)", "signs": "agree"}, "clean": {"rev-vdW-DF2": -1.74, "r²SCAN+rVV10": -1.91, "optB88-vdW": -1.68, "RPBE": -0.78}}, "rise_from_the_clean_face_eV": {"rev-vdW-DF2": -0.12, "r²SCAN+rVV10": -0.08, "optB88-vdW": -0.15, "RPBE": -0.1, "range": "0.07 eV, 62% of their mean size (0.07 eV without RPBE)", "signs": "agree"}, "in_rev-vdW-DF2": {"bonded": "N to 1 Ru (×2)", "bonded_on_the_clean_face": "N to 1 Ru (×2)", "bonds_to_the_slab_Å": {"N1–Ru(s)": [2.19], "N4–Ru(s)": [2.2]}, "own_bonds_Å": {"N1–H2": 1.03, "N1–H3": 1.03, "N1–N4": 1.48, "N4–H5": 1.03, "N4–H6": 1.03}, "bader_charge_e": 0.27, "bader_charges_e": {"N1": -0.69, "H2": 0.4, "H3": 0.42, "N4": -0.69, "H5": 0.42, "H6": 0.4}, "work_function_eV": {"the_layer_alone": 5.8, "with_it": 4.36}, "wavenumbers_cm-1": "120 132 177 331 431 501 551 848 1080 1092 1119 1344 1535 1555 3276 3288 3374 3387", "to_the_nearest_spectators_Å": ["H5–O(l) 2.43", "H3–O(l) 2.47", "H2–O(l) 3.61"], "structure_Å": "N1 0.00 0.00 2.02; H2 0.85 0.11 2.58; H3 -0.59 -0.74 2.43; N4 -0.75 1.27 2.01; H5 -1.70 1.11 2.39; H6 -0.27 1.97 2.60; Ru(s) 0.40 -0.42 -0.10; Ru(s) -0.89 1.84 -0.11; O(l) -3.66 0.40 1.15; O(l) -2.31 -2.05 1.22; O(l) 3.12 2.56 1.21"}, "run_times": ["a search for a fragment's layers with the learned potential PET-MAD (82 atoms): 707 s on 16 vCPUs (AMD EPYC).", "anneals by molecular dynamics, and relaxations with a learned potential, and not DFT (70 atoms): 83 s on one shared H100.", "relaxations with a learned potential, and not DFT, 2 runs (70 to 76 atoms): 1 to 2 s each on one shared H100.", "rev-vdW-DF2 relaxation of a slab in our DFT code, 10 runs (70 to 76 atoms): 28 to 188 s each on 16 vCPUs (AMD EPYC, Intel Xeon).", "rev-vdW-DF2 single point on a slab in our DFT code, with a search for lower electronic states, 3 runs (70 to 76 atoms): 16 to 889 s each on 16 vCPUs (AMD EPYC, Intel Xeon).", "a search for a fragment's poses with the learned potential PET-MAD (70 atoms): 143 s on 16 vCPUs (AMD EPYC).", "a search for a fragment's poses among spectators with the learned potential PET-MAD (76 atoms): 240 s on 16 vCPUs (Intel Xeon).", "r²SCAN+rVV10 single point on a slab in our DFT code, with a search for lower electronic states, 2 runs (70 to 76 atoms): 106 to 228 s each on 16 vCPUs (AMD EPYC, Intel Xeon).", "optB88-vdW single point on a slab in our DFT code, with a search for lower electronic states, 2 runs (70 to 76 atoms): 38 to 49 s each on 16 vCPUs (AMD EPYC).", "RPBE single point on a slab in our DFT code, with a search for lower electronic states, 2 runs (70 to 76 atoms): 28 to 61 s each on 16 vCPUs (AMD EPYC, Intel Xeon).", "rev-vdW-DF2 force constants of an adsorbate by finite differences in our DFT code (76 atoms): 530 s on 16 vCPUs (AMD EPYC)."]}